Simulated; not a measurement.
{"formula": "Ba2SrRe2N6", "space_group": "C2/m", "property": "spin–orbit splittings at the band edges", "method": {"name": "r²SCAN with spin–orbit coupling", "program": "dft", "known_error": "In our tests on 11 semiconductors with no atom heavier than tellurium, r²SCAN's split-off energies were typically 5% under the measured ones (in Carrier and Wei, arXiv:cond-mat/0403409), while its gaps are usually too narrow, and its spin splittings have had only one test against measurement (Sakano et al., arXiv:1205.3005)."}, "notes": ["The bands, and so the gap, were made self-consistent with spin–orbit coupling, with no atom moved.", "The crystal has an inversion, which with time reversal keeps every level twofold, so no band's spins are split.", "Coordinates of k are in the reciprocal axes of the conventional cell.", "The remaining notes are on the crystal's structure and ground state.", "The gap in r²SCAN is typically 20 to 30% too narrow, by our tests."], "structure": {"cell": {"a": 10.943, "b": 6.276, "c": 7.351, "beta": 122.05}, "sites": [["Ba", "4i", 0.2104, 0, 0.691], ["Sr", "2a", 0, 0, 0], ["Re", "4i", 0.4705, 0, 0.3008], ["N", "4i", 0.28, 0, 0.1308], ["N", "8j", 0.0607, 0.2659, 0.299]], "relaxed_in": "r²SCAN", "starting_structure": "a calculated one from the Alexandria database"}, "values": {"r²SCAN_gap_without_the_coupling_eV": 1.98, "r²SCAN_gap_with_the_coupling_eV": 1.94, "valence_top_at": "zone-boundary point k = (0, 0, 0.5)", "conduction_bottom_at": "near k = (0, 0.57, 0)", "valence_spin_splitting_meV": 0, "valence_spin_splitting_coefficient_α_eV_Å": 0, "conduction_spin_splitting_meV": 0, "conduction_spin_splitting_coefficient_α_eV_Å": 0}, "ground_state": {"method": "r²SCAN", "program": "dft", "energy_above_hull_meV_per_atom": 0, "magnetic_order": "none"}, "notes_on_the_results": {"notes": ["Without the coupling, neither edge is a threefold level that lies clear of the other bands, so no split-off energy is given."]}, "run_times": {"this_property": ["r²SCAN+SOC single point with band energies (11 atoms, 45 k-points, with a search for the band edges over many further k-points): 14 s on 16 vCPUs (Intel Xeon)."]}}